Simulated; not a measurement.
{"formula": "BaPt3Au2", "space_group": "P6/mmm", "property": "surface energy and work function", "of": {"face": "(0 0 0 1)", "terminations": ["3 Pt, with BaAu2 at 2.23 Å beneath it as cut", "BaAu2, with 3 Pt at 2.23 Å beneath it as cut"]}, "method": {"name": "r²SCAN on a slab", "program": "dft", "known_error": "In our r²SCAN tests, work functions were 0.2 eV too low on average and up to 0.7 (37 faces of 16 crystals), and five elements' mean surface energies within 21% of measurement; compounds' are untested."}, "notes": ["The surface stress is rough: in our test on one face of a metal, it went from 0.8 to 1.9 N/m with the mesh and the thickness.", "The cut breaks 22.0 Ba–Pt (3.59 Å) and 22.0 Pt–Au (2.76 Å) bonds per nm², for the two new faces together.", "The slab's two sides differ, so its energy and stress are their means, and any pair of numbers is in the order of the terminations.", "The slab is bare and stoichiometric. A learned potential (PET-OMat) chose its cut and starting positions, from which r²SCAN relaxed it, with its middle held. A reconstruction may have been missed, and no other thickness was tried.", "The values leave out spin–orbit coupling."], "structure": {"cell": {"a": 5.613, "c": 4.466}, "sites": [["Ba", "1a", 0, 0, 0], ["Pt", "3g", 0.5, 0, 0.5], ["Au", "2c", "1/3", "2/3", 0]], "relaxed_in": "r²SCAN", "starting_structure": "a calculated one from the Open Quantum Materials Database", "slab": {"atoms": 24, "thickness_A": 17.9, "surface_cell": {"a": 5.61, "b": 5.61, "gamma": 120.0}}}, "values": {"mean_surface_energy_J_per_m2": 1.53, "work_function_eV": [5.67, 4.12], "mean_tensile_surface_stress_averaged_over_directions_N_per_m": 1.5, "outer_atoms_move_out_from_slab_middle_A": [{"Pt": -0.07}, {"Ba": -0.26, "Au": 0.06}]}, "ground_state": {"method": "r²SCAN", "program": "dft", "energy_above_hull_meV_per_atom": 3, "magnetic_order": "none"}, "notes_on_the_results": {"notes": ["Another cut of this face gives 1.43 J/m²."]}, "run_times": {"this_property": ["The learned potential PET-OMat, first guess at the structure, which DFT may not use (6 atoms): 7 s on 4 vCPUs (Intel Xeon).", "The learned potential PET-OMat, screening and relaxations of candidate slabs, 4 runs (at most 112 atoms): from 35 s (1 face) to 2.7 min (12 faces) on 16 vCPUs (AMD EPYC), summing to 4.8 min.", "r²SCAN relaxation in a fixed cell, 3 runs (cell with vacuum): from 18 s (24 atoms, 49 k-points, 4 steps) to 1.9 min (48 atoms, 28 k-points, 5 steps) on 16 vCPUs (AMD EPYC), summing to 3.1 min.", "r²SCAN single point, 4 runs: from 23 s (24 atoms, 100 k-points, cell with vacuum) to 97 s (48 atoms, 60 k-points, cell with vacuum) on 16 vCPUs, summing to 4.1 min.", "r²SCAN single point, 2 runs (6 atoms): 27 s (1,500 k-points) and 93 s (1,792 k-points) on 4 vCPUs (Intel Xeon).", "r²SCAN relaxation in a fixed cell (60 atoms, 18 k-points, cell with vacuum, 5 steps): 3.0 min on 16 vCPUs (AMD EPYC).", "r²SCAN relaxation in a fixed cell, 2 runs (cell with vacuum): 4 s (18 atoms, 63 k-points, 4 steps) and 5 s (36 atoms, 36 k-points, 5 steps) on one H100 GPU.", "r²SCAN single point (60 atoms, 32 k-points, cell with vacuum): 7 s on one H100 GPU.", "r²SCAN single point, 3 runs: from 75 s (18 atoms, 130 k-points, cell with vacuum) to 6.6 min (12 atoms, 896 k-points) on 4 vCPUs, summing to 11 min.", "r²SCAN single point, 2 runs: 21 s (12 atoms, 896 k-points) and 1.9 min (36 atoms, 64 k-points, cell with vacuum) on 16 vCPUs (AMD EPYC).", "Together these used 5.4 vCPU-hours and 16 s of an H100.", "These runs were for 6 cuts of its faces together."]}}